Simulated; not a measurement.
{"formula": "NiIrZn", "space_group": "C2/m", "property": "plasma frequency and Fermi velocity", "method": {"name": "r²SCAN", "program": "The DFT code and BoltzTraP2 26.3.1", "known_error": "In our tests on 28 metals, its plasma frequencies missed the measured ones by 13% in the median and were mostly too high, most of all in the magnets Fe and FeSn, at 1.7 and 2.6 times the measured."}, "notes": ["BoltzTraP2 interpolated the bands from 5682 irreducible k-points. The sums over the Fermi surface are at 300 K, without spin–orbit coupling. The plasma frequency is Drude's, unscreened. All electrons are taken to have one mean free path λ, which isn't calculated. Correlations that make electrons heavier are left out."], "values": {"plasma_frequency_eV": 3.96, "rms_fermi_velocity_1e5_m_per_s": 3.67, "resistivity_times_mean_free_path_1e-16_ohm_m2": 12.9, "lowest_plasma_frequency_eV": 3.44, "highest_plasma_frequency_eV": 4.27, "resistivity_times_mean_free_path_along_best_axis_1e-16_ohm_m2": 11.5, "resistivity_times_mean_free_path_along_worst_axis_1e-16_ohm_m2": 15.5}, "structure": {"cell": {"a": 4.535, "b": 7.941, "c": 4.444, "beta": 108.39}, "sites": [["Ni", "2a", 0, 0, 0], ["Ni", "2d", 0, 0.5, 0.5], ["Ir", "4g", 0, 0.3369, 0], ["Zn", "4h", 0, 0.1629, 0.5]], "relaxed_in": "r²SCAN", "starting_structure": "a calculated one from the Alexandria database"}, "ground_state": {"method": "r²SCAN", "program": "dft", "energy_above_hull_meV_per_atom": 22, "magnetic_order": "none"}, "notes_on_the_results": {"notes": ["The plasma frequency is 4.27 eV normal to the bc plane, 4.14 along b and 3.44 along c, with a root mean square of 3.96. On their own k-mesh, these sums have 0.56 states per eV and atom at the Fermi level.", "The resistivity times λ is 11.5 × 10⁻¹⁶ Ω m² at 8° from the normal to the bc plane, 12.2 along b and 15.5 at 8° from c, with a harmonic mean of 12.9."]}, "run_times": {"this_property": ["r²SCAN single point with band energies (6 atoms, 600 k-points, bands at 286 k-points): 27 s on 4 vCPUs (AMD EPYC).", "r²SCAN single point with band energies, 10 runs (6 atoms, 600 k-points): from 9 s (bands at 320 k-points) to 18 s (bands at 1,421 k-points) on 16 vCPUs (AMD EPYC), summing to 2.3 min.", "BoltzTraP2, band interpolation and Boltzmann transport, 3 runs (6 atoms): from 5 s (5 bands, 286 irreducible k-points) to 23 s (6 bands, 1,957 irreducible k-points) on 4 vCPUs (AMD EPYC), summing to 35 s.", "BoltzTraP2, band interpolation and Boltzmann transport (6 atoms, 6 bands, 5,682 irreducible k-points): 80 s on 32 vCPUs (AMD EPYC).", "Together these used 83 vCPU-minutes."]}}